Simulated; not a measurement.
{"material": "amorphous SiO₂/largely crystalline HfO₂ with an oxide layer of 75% Rb and 25% Ta", "family": "dipole layers between amorphous silica and largely crystalline hafnia", "design": {"dopant": "Ta", "codopant": "Rb", "share": 75}, "added_cations_1e14_per_cm2": {"Rb": 5.44, "Ta": 1.81}, "method": "Learned potentials made this structure. NEP89 quenched the two films, and PET-MAD relaxed them, and then, with every mass set to 25 u, melted the middle of the stack at 5000 K, held it at 3200 K for 4.5 ps, cooled it to 1400 K in 9 ps and then to 100 K, and relaxed it. r²SCAN at 500 eV (PAW, Γ point, dipole correction) then relaxed it for up to 12 steps, towards 0.12 eV/Å. Atoms tagged 0 stayed where the potentials put them, and those tagged 2 moved as one body. The undoped stacks' and crystalline oxides' values were calculated beforehand in the DFT code, with the same PAW files. A threshold shift is the vacuum step of a blank, which is the same stack with a layer of HfO₂, less this stack's.", "check_against_measurements": "This method missed its check: for six elements, differences between mean shifts were 0.32 V off, where 0.25 was allowed and predicting no change gives 0.44. That supports a large change's direction, and not its size. The other quantities are unchecked. No measured shift was compared for Rb.", "limits": "There is no silicon channel, gate metal or fixed charge, and the layer was put at the interface by hand. The potentials have no explicit long-range electrostatics. PET-MAD's energies favour large dipoles more than r²SCAN's do, so it probably exaggerates differences between layers. The slab's free faces can set its gap. The melt's height is fixed by an assumed volume for each oxide, which the added thickness mostly repeats.", "note": "This is one small glass. Its step scatters from glass to glass by 0.6 to 1.2 V, depending on the layer, so only the mean of many is a prediction. A state's shares are as the DFT code divides it among the atoms, and another division would give other shares.", "zero_of_the_shifts": "The blank only adds HfO₂ to HfO₂, which should shift nothing, yet its vacuum step lies 0.26 ± 0.05 V from that of the stack with no layer, for an unknown cause. So the zero of these shifts is unsure by about that much, and those from the blank were mostly more negative than the measured ones.", "threshold_shift_of_all_cells_V": {"mean": -1.514, "standard_error": 0.102, "cells": 122, "mean_from_the_stack_with_no_layer": -1.242}, "r2SCAN": {"vacuum_step_hafnia_less_silica_eV": 0.267, "slab_gap_eV": 3.607, "highest_filled_state_shares": {"O": 0.95, "Si": 0.0, "Hf": 0.05, "Rb": 0.0, "Ta": 0.0}, "lowest_empty_state_shares": {"O": 0.59, "Si": 0.34, "Hf": 0.0, "Rb": 0.07, "Ta": 0.0}, "threshold_shift_V": -2.191, "largest_force_left_eV_per_angstrom": 0.096, "dopants": {"Rb": {"effective_coordination_number": 5.53, "oxygen_bond_angstrom": 2.933, "share_of_its_oxygens_on_Si": 0.5, "share_of_its_oxygens_on_Hf": 0.43}, "Ta": {"effective_coordination_number": 5.16, "oxygen_bond_angstrom": 1.974, "share_of_its_oxygens_on_Si": 0.1, "share_of_its_oxygens_on_Hf": 0.7}}, "Si_O_Si_bridges": 46, "oxygens_on_one_Si": 4, "O_O_bonds": 0}, "structure_from_the_learned_potentials": {"cell_angstrom": [10.5, 10.5, 29.0], "elements": "O O O O O Si O Si O O O O Si O Si O Si O Si O O O O Si O Si Si Si O Si O O O Si O Si Si O Si Si O O Si O O Si O Si O O O O O O O Si Si O O O O Si O O O O O O Si O O Si O O O O Hf O Hf Hf Hf Hf O O O O O O O Hf O O O O O O Hf O Hf Hf O O O O O O Hf O O O O Hf O Hf O O O Hf O Hf O O O O Hf O O O O O Hf Hf Hf O O Hf Hf O O Hf O Hf Hf Hf Rb O Rb O O Rb O Rb O O Ta Rb O O Rb Ta", "tags": "1110100010101001100111111110100100011111110100100011001110100000010000101121112222212122212111212212111121221121212122222211221222121111121121121111111111111111", "positions_angstrom": [[3.271, 1.896, 10.075], [2.357, 7.772, 9.654], [6.21, 5.415, 10.807], [7.817, 4.798, 7.767], [10.478, 5.206, 12.435], [1.522, 1.25, 6.016], [5.402, 3.393, 7.51], [4.64, 0.647, 6.148], [7.713, 1.712, 12.661], [2.52, 8.545, 5.196], [4.15, 4.455, 9.566], [1.077, 5.396, 6.497], [4.105, 0.661, 9.285], [9.558, 6.74, 7.728], [8.636, 4.002, 6.611], [9.541, 1.083, 9.276], [3.088, 7.232, 12.303], [3.071, 0.876, 5.902], [10.462, 2.067, 8.37], [4.135, 8.521, 12.564], [1.701, 8.082, 12.08], [7.652, 6.957, 9.303], [4.58, 3.928, 12.215], [9.622, 5.87, 11.265], [0.811, 1.202, 11.307], [1.07, 8.102, 10.59], [5.338, 9.271, 11.668], [1.106, 8.886, 5.914], [8.279, 6.595, 11.838], [4.436, 5.568, 5.515], [0.708, 10.421, 5.454], [0.834, 2.956, 9.469], [4.964, 9.688, 5.514], [10.241, 6.297, 6.309], [1.336, 2.779, 5.411], [7.916, 0.152, 12.799], [4.649, 4.953, 11.058], [8.88, 10.254, 11.47], [1.436, 4.697, 13.009], [10.122, 0.277, 10.613], [3.848, 6.372, 11.202], [9.171, 4.936, 9.978], [2.011, 4.146, 6.043], [0.406, 9.464, 10.119], [1.316, 8.785, 7.54], [4.153, 4.334, 7.995], [1.876, 3.536, 11.897], [5.995, 3.208, 5.986], [0.04, 7.7, 5.531], [4.352, 5.691, 7.136], [0.012, 6.932, 10.465], [6.328, 9.993, 12.701], [7.597, 3.036, 5.88], [9.241, 5.176, 5.642], [2.851, 10.248, 8.971], [1.775, 2.417, 10.685], [7.03, 6.788, 10.779], [9.753, 3.099, 7.352], [6.142, 8.087, 10.964], [5.626, 4.54, 5.121], [3.855, 8.33, 7.435], [4.02, 8.399, 5.806], [4.667, 7.1, 5.069], [5.421, 1.825, 5.382], [1.115, 1.322, 7.562], [4.95, 10.388, 10.48], [2.792, 3.655, 7.396], [5.012, 0.698, 7.732], [2.661, 8.774, 8.458], [3.067, 4.83, 5.001], [2.471, 5.995, 13.253], [8.626, 5.834, 8.697], [4.116, 7.985, 18.14], [9.152, 3.029, 20.021], [2.323, 2.063, 23.997], [5.842, 8.351, 19.948], [5.855, 6.775, 18.503], [7.683, 7.985, 18.237], [7.573, 8.461, 23.57], [2.321, 5.874, 22.475], [0.572, 8.462, 23.573], [0.573, 3.21, 23.572], [7.573, 6.988, 22.182], [9.394, 5.6, 16.249], [0.572, 9.712, 21.988], [9.35, 8.321, 20.123], [0.573, 1.739, 22.183], [5.823, 7.316, 23.996], [0.573, 4.462, 21.99], [9.309, 1.604, 18.467], [9.32, 9.755, 23.944], [7.768, 5.48, 18.547], [4.117, 5.532, 18.331], [0.551, 7.836, 18.234], [9.321, 2.063, 23.996], [9.577, 3.17, 16.939], [4.073, 8.46, 23.574], [7.571, 1.738, 22.182], [5.816, 1.615, 18.761], [5.822, 5.874, 22.474], [9.402, 5.583, 20.415], [5.834, 3.018, 20.25], [5.833, 5.627, 20.278], [0.432, 5.179, 18.4], [2.322, 7.314, 23.999], [2.324, 8.356, 19.909], [5.821, 0.625, 22.472], [9.322, 7.314, 23.998], [5.827, 0.344, 20.339], [2.324, 5.623, 20.259], [4.07, 4.46, 21.991], [9.369, 6.816, 18.767], [7.572, 9.711, 21.987], [2.392, 6.785, 18.516], [4.07, 9.71, 21.989], [1.873, 5.999, 16.56], [2.32, 9.756, 23.947], [2.321, 0.625, 22.473], [0.572, 6.989, 22.183], [9.322, 0.626, 22.471], [5.822, 2.065, 23.997], [5.821, 4.506, 23.949], [7.49, 0.392, 18.297], [2.503, 3.105, 20.124], [7.572, 3.21, 23.573], [4.072, 1.738, 22.184], [0.114, 0.06, 18.037], [4.072, 6.987, 22.186], [7.57, 4.461, 21.99], [2.319, 4.505, 23.95], [7.531, 4.144, 19.978], [9.322, 5.875, 22.474], [7.602, 9.452, 19.801], [4.155, 0.36, 18.284], [9.289, 0.352, 20.283], [4.062, 9.42, 19.752], [2.516, 1.794, 18.57], [9.322, 4.504, 23.946], [2.288, 0.359, 20.155], [0.535, 9.501, 19.702], [5.823, 9.756, 23.946], [4.143, 4.262, 19.869], [0.56, 4.006, 20.008], [4.072, 3.21, 23.574], [5.37, 2.069, 13.782], [0.615, 2.281, 18.991], [7.116, 2.706, 10.209], [1.118, 4.168, 14.501], [1.87, 3.103, 16.952], [6.634, 8.784, 15.604], [7.156, 3.62, 15.24], [10.487, 8.19, 15.208], [8.552, 10.008, 14.104], [6.39, 5.908, 16.629], [7.799, 4.494, 16.648], [4.18, 4.664, 15.606], [4.248, 2.868, 18.28], [7.246, 3.031, 18.072], [9.721, 2.055, 14.389], [0.704, 4.499, 16.479]]}, "structure_after_r2SCAN": {"cell_angstrom": [10.5, 10.5, 29.0], "elements": "O O O O O Si O Si O O O O Si O Si O Si O Si O O O O Si O Si Si Si O Si O O O Si O Si Si O Si Si O O Si O O Si O Si O O O O O O O Si Si O O O O Si O O O O O O Si O O Si O O O O Hf O Hf Hf Hf Hf O O O O O O O Hf O O O O O O Hf O Hf Hf O O O O O O Hf O O O O Hf O Hf O O O Hf O Hf O O O O Hf O O O O O Hf Hf Hf O O Hf Hf O O Hf O Hf Hf Hf Rb O Rb O O Rb O Rb O O Ta Rb O O Rb Ta", "tags": "1110100010101001100111111110100100011111110100100011001110100000010000101121112222212122212111212212111121221121212122222211221222121111121121121111111111111111", "positions_angstrom": [[3.338, 1.925, 9.982], [2.256, 7.7, 9.56], [6.238, 5.473, 10.713], [7.817, 4.798, 7.767], [10.59, 5.151, 12.386], [1.522, 1.25, 6.016], [5.402, 3.393, 7.51], [4.64, 0.647, 6.148], [7.812, 1.906, 12.409], [2.52, 8.545, 5.196], [4.147, 4.496, 9.568], [1.077, 5.396, 6.497], [4.168, 0.657, 9.277], [9.558, 6.74, 7.728], [8.636, 4.002, 6.611], [9.535, 1.131, 9.301], [3.198, 7.44, 12.167], [3.071, 0.876, 5.902], [10.462, 2.067, 8.37], [4.27, 8.668, 12.53], [1.855, 8.36, 11.957], [7.703, 6.989, 9.316], [4.566, 4.216, 12.28], [9.669, 5.863, 11.297], [0.907, 1.252, 11.249], [1.069, 8.187, 10.557], [5.499, 9.4, 11.68], [1.106, 8.886, 5.914], [8.293, 6.5, 11.878], [4.436, 5.568, 5.515], [0.708, 10.421, 5.454], [0.871, 2.983, 9.404], [4.964, 9.688, 5.514], [10.241, 6.297, 6.309], [1.336, 2.779, 5.411], [8.022, 0.38, 12.771], [4.67, 5.114, 11.016], [9.021, 10.284, 11.551], [1.645, 4.798, 12.859], [10.186, 0.331, 10.613], [3.984, 6.604, 11.046], [9.255, 4.98, 9.954], [2.011, 4.146, 6.043], [0.416, 9.531, 10.015], [1.316, 8.785, 7.54], [4.153, 4.334, 7.995], [2.01, 3.624, 11.733], [5.995, 3.208, 5.986], [0.04, 7.7, 5.531], [4.352, 5.691, 7.136], [-0.027, 7.061, 10.62], [6.454, 10.177, 12.704], [7.597, 3.036, 5.88], [9.241, 5.176, 5.642], [2.926, 10.19, 9.073], [1.849, 2.465, 10.597], [7.098, 6.822, 10.802], [9.753, 3.099, 7.352], [6.334, 8.187, 11.057], [5.626, 4.54, 5.121], [3.855, 8.33, 7.435], [4.02, 8.399, 5.806], [4.667, 7.1, 5.069], [5.421, 1.825, 5.382], [1.115, 1.322, 7.562], [5.1, 10.462, 10.443], [2.792, 3.655, 7.396], [5.012, 0.698, 7.732], [2.661, 8.774, 8.458], [3.067, 4.83, 5.001], [2.536, 6.192, 13.019], [8.626, 5.834, 8.697], [4.792, 8.4, 17.895], [9.794, 3.404, 19.772], [3.003, 2.458, 23.782], [6.518, 8.747, 19.718], [6.54, 7.174, 18.318], [8.386, 8.413, 18.035], [8.253, 8.855, 23.355], [3.002, 6.269, 22.26], [1.253, 8.856, 23.358], [1.253, 3.605, 23.357], [8.253, 7.382, 21.967], [10.02, 5.893, 15.94], [1.252, 10.107, 21.773], [10.027, 8.707, 19.955], [1.254, 2.134, 21.968], [6.504, 7.71, 23.781], [1.253, 4.857, 21.775], [10.009, 1.963, 18.241], [10.001, 10.149, 23.729], [8.441, 5.902, 18.315], [4.811, 5.945, 18.118], [1.22, 8.194, 18.058], [10.002, 2.458, 23.781], [10.191, 3.483, 16.738], [4.754, 8.855, 23.358], [8.252, 2.132, 21.967], [6.488, 2.038, 18.566], [6.502, 6.269, 22.259], [10.049, 5.952, 20.218], [6.504, 3.416, 20.061], [6.518, 6.024, 20.062], [0.981, 5.503, 18.191], [3.002, 7.708, 23.784], [3.019, 8.736, 19.688], [6.502, 1.02, 22.257], [10.003, 7.708, 23.783], [6.502, 0.733, 20.121], [2.98, 6.01, 20.008], [4.751, 4.855, 21.776], [10.037, 7.21, 18.617], [8.252, 10.106, 21.772], [3.085, 7.181, 18.293], [4.751, 10.105, 21.774], [2.484, 6.3, 16.372], [3.0, 10.15, 23.732], [3.002, 1.02, 22.258], [1.253, 7.383, 21.968], [10.003, 1.02, 22.256], [6.502, 2.459, 23.782], [6.502, 4.901, 23.734], [8.164, 0.821, 18.093], [3.177, 3.5, 19.909], [8.252, 3.604, 23.358], [4.753, 2.133, 21.968], [0.783, 0.399, 17.813], [4.752, 7.381, 21.971], [8.25, 4.856, 21.774], [3.0, 4.9, 23.734], [8.199, 4.55, 19.758], [10.003, 6.269, 22.259], [8.286, 9.866, 19.602], [4.854, 0.754, 18.042], [9.978, 0.729, 20.065], [4.738, 9.826, 19.536], [3.192, 2.189, 18.361], [10.002, 4.898, 23.731], [2.981, 0.732, 19.933], [1.223, 9.876, 19.51], [6.503, 10.15, 23.731], [4.808, 4.656, 19.655], [1.212, 4.366, 19.807], [4.753, 3.604, 23.359], [5.673, 2.434, 13.887], [1.292, 2.62, 18.835], [7.06, 2.763, 10.067], [1.541, 4.274, 14.36], [2.518, 3.433, 16.761], [6.742, 9.439, 15.766], [7.694, 4.037, 15.02], [10.682, 8.838, 15.383], [8.637, 10.459, 14.165], [7.046, 6.364, 16.403], [8.389, 4.918, 16.416], [4.796, 5.234, 15.338], [4.917, 3.274, 18.07], [7.821, 3.504, 17.836], [9.874, 2.506, 14.098], [1.296, 4.802, 16.305]]}, "run_times": ["melt and quench of 2 cells with the learned potential PET-MAD, 64 runs (160 atoms): 2,483 to 6,581 s each on 4 vCPUs (AMD EPYC, Intel Xeon).", "r²SCAN relaxation, 122 runs (160 atoms): 119 to 1,539 s each on 16 vCPUs (AMD EPYC, Intel Xeon).", "HSE06 single point, 3 runs (160 atoms): 380 to 467 s each on 16 vCPUs (AMD EPYC)."]}